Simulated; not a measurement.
{"formula": "Yb2(CN2)3", "space_group": "R-3c", "property": "refractive index and optical absorption", "method": {"name": "r²SCAN by independent particles, moved to HSE06's gap, without excitons, local fields, phonons or spin–orbit coupling", "program": "dft", "known_error": "We have no test on compounds of ytterbium, and in our tests on 54 other crystals with direct gaps over 1.2 eV, it missed the refractive index measured below the gap by 3% on average."}, "notes": ["Spin–orbit coupling, which is left out, splits a partly filled f shell, and may change the gap and this spectrum markedly.", "The onsets share the error of HSE06's gap. We have no test on such magnets, and in our tests on 44 magnetic insulators of 3d metals HSE06 missed the measured gap by 0.7 eV on average.", "Coordinates of k are in the reciprocal axes of the conventional cell.", "The remaining notes are on the crystal's structure and ground state.", "r²SCAN binds trivalent Yb too weakly, by about 0.6 eV for each Yb atom beyond its usual error, and divalent YbCl₂ by 0.4, in our tests against measurement. It also puts Yb's filled 4f levels too high, which narrows the gap of a compound of divalent Yb or closes it.", "Beside the open 4f shell of trivalent Ce, Eu or Yb, the gap in r²SCAN usually opens at the 4f levels, and was 4 to 8 times too narrow in our tests on five oxides.", "r²SCAN can choose the wrong magnetic order, or give one to a crystal that really has none."], "caution": "Some of these results are doubtful; see the notes after them.", "structure": {"cell": {"a": 6.293, "c": 29.728}, "sites": [["Yb", "12c", 0, 0, 0.1641], ["C", "18e", 0.2968, 0, 0.25], ["N", "36f", 0.0049, 0.4076, 0.9557]], "relaxed_in": "r²SCAN", "starting_structure": "a calculated one from the Materials Project"}, "values": {"refractive_index_at_long_wavelengths": 1.96, "electronic_permittivity": 3.84, "refractive_index_at_589_nm": 2.06, "refractive_index_at_589_nm_by_polarisation": {"across c": 1.83, "along c": 2.46}, "birefringence_at_long_wavelengths": 0.566, "birefringence_at_589_nm": 0.632, "abbe_number": 11, "onset_of_direct_absorption_at_1_per_μm_eV": 3.38, "onset_above_band_gap_eV": 0.06, "onset_of_direct_absorption_at_10_per_μm_eV": 3.48, "direct_absorption_at_589_nm_per_μm": 0, "efficiency_of_an_ideal_solar_cell_0.5_μm_thick_by_direct_absorption_percent": 1.9}, "ground_state": {"method": "r²SCAN", "program": "dft", "energy_above_hull_meV_per_atom": 0, "magnetic_order": "ferromagnetic", "kind_of_order_is_decided_in_this_method": false}, "notes_on_the_results": {"notes": ["The shift to HSE06's gap, of 2.97 eV, is probably set by d or f levels. It would then be false for the other transitions, and this spectrum far from the real one.", "Every transition is moved up by 2.97 eV, which makes the least direct gap 3.32 eV, as in HSE06. That is also its band gap, to within 0.02 eV.", "The transition across r²SCAN's least direct gap, at the zone-boundary point k = (0, 0.5, 1), is forbidden or nearly so: its Kane energy 2|p|²/m is under 0.01 eV. No transition at that point up to 3.0 eV higher has a mean Kane energy of 1 eV.", "The polarisations' onsets lie close together: their spread, from where one reaches 1 per μm to where all do, is 0.03 eV.", "Up to 10 eV, the mean ε₂, smoothed, has peaks of 6.6 at 3.7 eV, 6.6 at 8.1 eV and 5.2 at 9.4 eV.", "The shift exceeds the gap that it corrects, so the strength of the absorption near the edge is uncertain. Where that absorption is strong, the index is uncertain too, even at long wavelengths. In a magnet one shift for all transitions is crude, and those within an ion's own shell, which colour many such crystals, are missing. Its magnetic order, with its orbitals, has less symmetry than the given structure, and so adds to any difference between polarisations. Domains, or warmth, would average that part out. Local fields, which are strong in a molecule or a molecular ion, would lower the index most along its bonds, and can halve the birefringence. r²SCAN misplaces the f levels of Yb, so the transitions from or to them are unreliable.", "The order of its spins splits polarisations that the given structure makes alike, so the spread of the onsets is unsure, and the birefringence may owe something to that order.", "The remaining notes are on the crystal's structure and ground state.", "Learned potentials relaxed some other structures of this formula and put them higher, and DFT didn't calculate them, so one may still be lower.", "A distortion to a lower symmetry strains the crystal by up to 0.2% and shifts atoms by up to 0.02 Å, which is averaged out in the structure that is given."]}, "run_times": {"this_property": ["HSE06 single point with band energies (22 atoms, 24 k-points, bands at 2 k-points, spin-polarised): 45 min on 16 vCPUs (AMD EPYC).", "r²SCAN single point with independent-particle optics, 2 runs (22 atoms, 108 k-points, spin-polarised): 8.2 min (1 k-point for the optics, 46 empty bands) and 20 min (91 empty bands) on 16 vCPUs (AMD EPYC).", "Together these used 19 vCPU-hours."]}}